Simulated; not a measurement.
{"property": "how strain changes a hop's barrier", "host": "zinc-blende GaP", "formula": "GaP", "defect": "an interstitial Ru", "symbol": "Ru_i", "method": "Plane-wave PAW DFT, in a supercell of 256 sites with one k-point away from Γ, Gaussian smearing of 0.01 eV and no symmetry, at 0 K and without vibrations, dispersion or spin–orbit coupling. The starts are the lowest form and the highest saddle of the lowest path for long-range travel that a search with elastic bands had found in r²SCAN, without strain and with an older build. r²SCAN relaxed the atoms to 0.005 eV/Å without strain, and to 0.01 at each strain of the series. The saddle, to twice those forces, came from a minimum-mode search that tested its curvature and order once but not its ends, and was mostly followed by relaxations across that mode and our own Newton steps along it. HSE06 and PBEsol each moved the atoms again, without strain. Each method has its own lattice and elastic constants, and its cutoff's middle is 450 eV in r²SCAN, 390 eV in HSE06 and 390 eV in PBEsol. Each relaxed cell was searched for lower electronic states, with an open shell's net spin held. A strained one starts from the unstrained structure and magnetic order, so another form may come lower under strain. Dipoles come from the stress less the perfect supercell's, averaged over the defect's own symmetry.", "known_error": "This kind missed its check against measurements. The main methods missed five measured migration volumes, all small, by 93% of their mean size on average. Only one was in a host with a gap, germanium, where r²SCAN has the right sign but over twice the size. No saddle's anisotropy was checked. A migration volume can depend on the supercell's size, mostly in oxides and Ge. In r²SCAN a larger supercell changed 13 of 77 migration volumes by over 10% and 0.5 Å³, with a median of 19% among those. Ten of them were among the 32 in oxides, and two among the five in Ge.", "definitions": "Strain and stress are positive in tension. The conventional cell's a lies along x and its b in the plane of x and y, and tensors are listed as xx, yy, zz, yz, xz and xy. The elastic dipole is minus the formation energy's slope in the strain, with the atoms' chemical potentials fixed. The relaxation volume is that energy's slope in the pressure, where 1 Å³ is 6.24 meV/GPa. It's the crystal's change of volume at a fixed number of sites. An atom's listed neighbours are only its nearest, and may leave out bonds that are over about a tenth longer. The barrier is the saddle's energy over the lowest form's, which needn't lie beside it, and leaves out the defect's formation. The migration dipole is the saddle's less the mean over the lowest form's orientations, and a positive migration volume means that pressure raises the barrier. Under biaxial strain the crystal is a film on the named plane with a free face, and under uniaxial stress a bar along the named direction with free sides, both by linear elasticity. Slopes are for the printed orientation under each equivalent plane or direction. The series takes at each sign the one that lowers the energy most, as if the defect could turn, and does so for the form and the saddle separately, so it gives the easiest copy of this hop, which needn't be enough for long-range travel. The barrier's slopes hold only while a strain splits the lowest form's orientations by less than kT.", "notes": ["This charge needn't be the stable one at a given Fermi level."], "host_crystal": {"space_group": "F-43m", "a_b_c_Å": {"r²SCAN": [5.452, 5.452, 5.452], "HSE06": [5.465, 5.465, 5.465], "PBEsol": [5.438, 5.438, 5.438]}, "volume_per_atom_Å3": {"r²SCAN": 20.26, "HSE06": 20.4, "PBEsol": 20.1}, "bulk_modulus_GPa": {"r²SCAN": 88, "HSE06": 88, "PBEsol": 85}, "elastic_constants_in_r²SCAN_GPa": {"C11": 142, "C12": 61, "C44": 73}, "band_gap_eV": {"r²SCAN": 1.85, "HSE06": 2.27, "PBEsol": 1.46}, "gap_under_pressure_meV_per_GPa": {"r²SCAN": -19.1, "HSE06": -20.1, "PBEsol": -21.1}}, "lowest_form": {"charge": 0, "net_spin_μB": 2, "structure_in_r²SCAN": {"point_group_within_0.04_Å": "-43m", "in_words": "One Ru lies between the sites, with 4 Ga at 2.50 Å and 6 P at 2.74 Å. The largest moments, in μB, are 1.33 on Ru.", "nearest_atoms_Å": ["Ru 0.00 0.00 0.00", "Ga -1.44 1.44 1.44", "Ga 1.44 -1.44 1.44", "Ga -1.44 -1.44 -1.44", "Ga 1.44 1.44 -1.44", "P 0.00 0.00 -2.74", "P 0.00 -2.74 0.00", "P 2.74 0.00 0.00", "P -2.74 0.00 0.00", "P 0.00 2.74 0.00", "P 0.00 0.00 2.74"]}, "Bader_charges_and_volumes_in_r²SCAN": "Ru +0.00 e and 17.0 Å³; the perfect host's Ga +0.92 e and 14.7 Å³; the perfect host's P -0.92 e and 25.8 Å³", "elastic_dipole_eV": {"r²SCAN": [4.8, 4.8, 4.8, 0.0, 0.0, 0.0], "HSE06": [4.5, 4.5, 4.5, 0.0, 0.0, 0.0], "PBEsol": [3.2, 3.2, 3.2, 0.0, 0.0, 0.0]}, "relaxation_volume_Å3": {"r²SCAN": 8.8, "HSE06": 8.3, "PBEsol": 6.1}}, "saddle": {"charge": 0, "net_spin_μB": 2, "structure_in_r²SCAN": {"point_group_within_0.04_Å": "m", "in_words": "One Ru lies between the sites, with 1 Ga at 2.29 Å, 2 P at 2.31 to 2.32 Å, 2 Ga at 2.62 Å and 1 P at 2.67 Å. The host's other largest moves are Ga by 0.43 Å. The largest moments, in μB, are 1.16 on Ru, 0.11 on P and 0.11 on P.", "nearest_atoms_Å": ["Ru 0.00 0.00 0.00", "Ga 1.93 -0.87 0.87", "P 0.11 0.76 2.18", "P 0.11 -2.18 -0.76", "Ga -1.23 -0.78 -2.18", "Ga -1.23 2.18 0.78", "P -2.51 0.65 -0.65"]}, "Bader_charges_and_volumes_in_r²SCAN": "Ru -0.07 e and 18.3 Å³", "elastic_dipole_eV": {"r²SCAN": [9.6, 9.2, 9.2, 1.0, 1.7, -1.7], "HSE06": [9.3, 8.9, 8.9, 1.2, 1.7, -1.7], "PBEsol": [7.7, 8.0, 8.0, 0.4, 1.2, -1.2]}, "relaxation_volume_Å3": {"r²SCAN": 17.0, "HSE06": 16.5, "PBEsol": 14.9}}, "hop": {"largest_moves_between_its_ends": "Ru by (-1.1, -1.0, 1.0) Å", "barrier_eV": {"r²SCAN": 0.84, "HSE06": 0.87, "PBEsol": 0.8}, "migration_dipole_eV": {"r²SCAN": [4.8, 4.4, 4.4, 1.0, 1.7, -1.7], "HSE06": [4.7, 4.4, 4.4, 1.2, 1.7, -1.7], "PBEsol": [4.5, 4.8, 4.8, 0.4, 1.2, -1.2]}, "migration_volume_Å3": {"r²SCAN": 8.3, "HSE06": 8.2, "PBEsol": 8.8}, "slopes_of_the_barrier": {"meV_per_%_of_biaxial_strain": {"(0 0 1), (0 1 0)": {"r²SCAN": -55, "HSE06": -54, "PBEsol": -50}, "(1 0 0)": {"r²SCAN": -47, "HSE06": -48, "PBEsol": -56}}, "meV_per_%_of_strain_under_uniaxial_stress": {"[1 1 0], [1 0 -1]": {"r²SCAN": -10, "HSE06": -9, "PBEsol": -13}, "[1 -1 0], [1 0 1]": {"r²SCAN": -44, "HSE06": -44, "PBEsol": -36}, "[0 1 1]": {"r²SCAN": -33, "HSE06": -35, "PBEsol": -31}, "[0 1 -1]": {"r²SCAN": -13, "HSE06": -11, "PBEsol": -24}}}, "classical_rates_with_an_assumed_prefactor_of_1e13_per_s": {"at_400_°C": {"log10_of_hops_per_s": {"r²SCAN": 6.7, "HSE06": 6.5, "PBEsol": 7.0}, "factor_at_1_GPa_of_pressure": {"r²SCAN": 0.41, "HSE06": 0.41, "PBEsol": 0.39}, "range_of_the_methods_in_decades": 0.5}}}, "agreement_of_the_methods": "Each of the defect's volumes and slopes has 3 methods. Of the 9 that aren't close to zero, they agree on every sign, and their range is a median 16% of the largest size.", "series_in_r²SCAN": {"hydrostatic_pressure": {"volume_change_%": [-1.5, 0.0, 1.5], "pressure_GPa": [1.36, 0.0, -1.27], "lowest_form": {"change_in_formation_energy_meV": [74, 0, -70], "mean_distance_from_Ru_to_its_4_nearest_Ga_Å": [2.493, 2.498, 2.504]}, "saddle": {"change_in_formation_energy_meV": [142, 0, -138], "mean_distance_from_Ru_to_its_1_nearest_Ga_Å": [2.288, 2.289, 2.29]}, "barrier_eV": [0.913, 0.844, 0.777]}, "biaxial_strain_on_(0 0 1)_unless_another_is_named": {"strain_%": [-2.0, -1.0, 0.0, 1.0, 2.0], "stress_GPa": [-3.24, -1.57, 0.0, 1.46, 2.83], "volume_change_per_unit_strain": 1.15, "lowest_form": {"change_in_formation_energy_meV": [101, 53, 0, -58, -121], "mean_distance_from_Ru_to_its_4_nearest_Ga_Å": [2.49, 2.494, 2.498, 2.503, 2.508]}, "saddle": {"plane": ["(1 0 0)", "(1 0 0)", null, "(0 0 1)", "(0 0 1)"], "change_in_formation_energy_meV": [194, 100, 0, -114, -235], "mean_distance_from_Ru_to_its_1_nearest_Ga_Å": [2.295, 2.291, 2.289, 2.291, 2.295]}, "barrier_eV": [0.938, 0.891, 0.844, 0.788, 0.73]}, "uniaxial_stress_along_[1 1 0]_unless_another_is_named": {"strain_%": [-1.0, 0.0, 1.0], "stress_GPa": [-1.52, 0.0, 1.45], "volume_change_per_unit_strain": 0.56, "lowest_form": {"change_in_formation_energy_meV": [25, 0, -29], "mean_distance_from_Ru_to_its_4_nearest_Ga_Å": [2.496, 2.498, 2.501]}, "saddle": {"direction": ["[1 1 0]", null, "[1 -1 0]"], "change_in_formation_energy_meV": [33, 0, -75], "mean_distance_from_Ru_to_its_1_nearest_Ga_Å": [2.29, 2.289, 2.292]}, "barrier_eV": [0.852, 0.844, 0.798]}}, "run_times": ["r²SCAN relaxation and search for lower states of the perfect supercell, in the DFT code (256 atoms): 176 s on 32 vCPUs (AMD EPYC).", "r²SCAN relaxation and search for lower states, in the DFT code (257 atoms): 329 s on 32 vCPUs (AMD EPYC).", "r²SCAN relaxations and searches for lower states under strain of the perfect supercell, in the DFT code, 5 runs (256 atoms): 316 to 649 s each on 32 vCPUs (AMD EPYC).", "r²SCAN relaxations and searches for lower states under strain, in the DFT code (257 atoms): 4,772 s on 32 vCPUs (Intel Xeon).", "r²SCAN saddle search and search for lower states, in the DFT code (257 atoms): 4,867 s on 32 vCPUs (Intel Xeon).", "r²SCAN saddle searches and searches for lower states under strain, in the DFT code (257 atoms): 8,868 s on 32 vCPUs (AMD EPYC 9755).", "HSE06 relaxation and search for lower states of the perfect supercell, in the DFT code (256 atoms): 56 s on one H200.", "HSE06 relaxation and search for lower states, in the DFT code (257 atoms): 62 s on one H100.", "HSE06 saddle search and search for lower states, in the DFT code (257 atoms): 140 s on one H100.", "PBEsol relaxation and search for lower states of the perfect supercell, in the DFT code (256 atoms): 196 s on 16 vCPUs (AMD EPYC).", "PBEsol relaxation and search for lower states, in the DFT code (257 atoms): 525 s on 16 vCPUs (AMD EPYC 9755).", "PBEsol saddle search and search for lower states, in the DFT code (257 atoms): 1,285 s on 16 vCPUs (AMD EPYC 9755)."]}